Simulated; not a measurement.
{"formula": "HfAl4C4", "space_group": "P-3m1", "property": "electron–phonon coupling and superconductivity", "method": {"name": "Harmonic phonons and their coupling to the electrons by linear response in PBEsol, with spin–orbit coupling, and then the isotropic Eliashberg equations, with an assumed μ* of 0.13, the conventional value (arXiv:cond-mat/9604124), which we take at the phonons' root mean square energy", "program": "dft", "known_error": "In our tests on 11 heavy superconductors it gave 0.4 to 3.4 times the measured transition temperatures, and typically 0.8 times."}, "notes": ["The mesh of phonons stands for a supercell 13 Å wide. The electrons' smearing of 0.4 eV, with which the phonons were calculated, can hide a weak charge-density wave. For the sums over the Fermi surface, the phonons and their coupling were interpolated onto a much denser mesh.", "The anisotropic transition temperature is from equations that let the gap vary over the Fermi surface, and follow the density of states away from the Fermi level.", "A transition temperature of zero means that none was found down to 0.1 K.", "It's in PBEsol since we don't run r²SCAN's linear response with spin–orbit coupling."], "caution": "Some of these results are doubtful; see the notes after them.", "values": {"electron_phonon_coupling_lambda": 0.22, "lambda_by_the_element_that_moves": {"Hf": 0.04, "Al": 0.08, "C": 0.09}, "three_lowest_branches_share_of_lambda_percent": 12, "most_strongly_coupled_share_of_the_zone_that_gives_half_of_lambda_percent": 9, "superconducting_temperature_K": 0.0, "superconducting_temperature_at_other_mu_star_K": {"0.10": 0, "0.16": 0}, "superconducting_temperature_anisotropic_K": 0.13, "sommerfeld_coefficient_with_phonon_enhancement_mJ_per_K2_per_mol_of_formula_units": 3.9, "states_of_both_spins_at_fermi_level_per_eV_per_atom": 0.15, "plasma_energy_eV": 2.1, "root_mean_square_fermi_speed_1e6_m_per_s": 0.35, "coupling_weighted_logarithmic_mean_phonon_energy_meV": 37, "coupling_weighted_root_mean_square_phonon_energy_meV": 55, "lambda_times_mean_square_phonon_energy_meV2": 670, "phonon_energy_below_which_half_of_lambda_lies_meV": 45, "highest_phonon_energy_meV": 100}, "structure": {"cell": {"a": 3.326, "c": 21.924}, "sites": [["Hf", "2d", "1/3", "2/3", 0.0608], ["Al", "2c", 0, 0, 0.165], ["Al", "2c", 0, 0, 0.3514], ["Al", "2d", "1/3", "2/3", 0.5454], ["Al", "2d", "1/3", "2/3", 0.7322], ["C", "1a", 0, 0, 0], ["C", "1b", 0, 0, 0.5], ["C", "2c", 0, 0, 0.2531], ["C", "2d", "1/3", "2/3", 0.6328], ["C", "2d", "1/3", "2/3", 0.8768]], "relaxed_in": "r²SCAN", "starting_structure": "a calculated one from the Materials Cloud three-dimensional crystals database, as copied in the data set Massive Atomic Diversity"}, "ground_state": {"method": "r²SCAN", "program": "dft", "energy_above_hull_meV_per_atom": 12, "magnetic_order": "none"}, "notes_on_the_results": {"notes": ["The values aren't for the structure given, but for the one to which it relaxes again in PBEsol without spin–orbit coupling, where its volume is 0.5% smaller.", "The density of states is averaged over much less than 0.1 eV, and a mean over that range differs from it.", "With an eighth of the points on the mesh for the Fermi surface, λ comes out within 1%. The density of states on the mesh for the Fermi surface is 9% above the converged one, so λ is probably about as much too high. The figure that is given for the states at the Fermi level is the converged one, and not the mesh's. The phonons' own mesh wasn't refined. At q = (0, 0, 0.5) and q = (0.5, 0, 0.5) in the reciprocal axes of the cell that is given, where a distortion would double the primitive cell, the phonons are merely interpolated, so an instability there could be missed.", "A run warned that the anisotropic equations gave gaps of both signs. An assumed μ* can then stand for too little repulsion, so their transition temperature may be too high."]}, "run_times": {"this_property": ["PBEsol single point, 2 runs (18 atoms): 8 s (98 k-points) and 22 s (450 k-points) on 4 vCPUs (Intel Xeon).", "PBEsol relaxation (18 atoms, 225 k-points, 6 steps): 11 s on 16 vCPUs (Intel Xeon).", "PBEsol+SOC DFPT electron–phonon coupling with its ground state, Boltzmann resistivity and Eliashberg equations (18 atoms, 432 k-points, 16-point q-mesh, 3,456-point fine k- and q-mesh): 2.8 h on 60 vCPUs (AMD EPYC).", "Together these used 167 vCPU-hours."]}}